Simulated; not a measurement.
{"material": "amorphous Si₀.₇Ta₀.₃O₂.₁₅ on AlGaAs₂", "family": "amorphous insulators on silicon, germanium and other cubic channels", "design": {"channel": "AlGaAs2", "host": "Si", "guest": "Ta", "share": 0.3, "nitrogen": 0}, "what": "one periodic stack of amorphous Si₀.₇Ta₀.₃O₂.₁₅ and AlGaAs₂(001), with two interfaces", "formula": "Al24Ga24Ta14As40O111Si32", "method": "A stack is periodic, with two abrupt interfaces on AlGaAs₂(001), and has no native oxide, interlayer, hydrogen or fixed charge. Both of the channel's faces end in Al and Ga. The insulator has just enough extra anions to take the electrons of the faces' cut bonds. The channel is an unstrained, ordered cell of eight atoms, and not a random alloy. The insulator was melted and quenched between the faces by the learned potential PET-MAD, with every mass set to 25 u, under restraints that keep the channel whole, its back bonds free of anions, the anions apart and the film unpolarised. Then r²SCAN relaxed it for up to about eight steps at one k-point, with the channel's inner planes held, and lined up the two sides by the potentials at their atoms. The insulator's edges are medians over 6 cells of the glass alone, which PET-MAD quenched and r²SCAN relaxed. They are from PBE0 with 1/ε∞ of exact exchange, in one snapshot of PET-MAD's zero-point and 300 K vibrations. The channel's edges are HSE06's at r²SCAN's lattice, with the valence edge raised as spin–orbit coupling raises r²SCAN's. The code is our DFT code, but for the channel's lattice and spin–orbit shift and the glass's ε∞, which are VASP's.", "check_against_measurements": {"summary": "This method failed its check, against internal photoemission from one group on 12 channels and photoemission from seven groups on silicon. Between channels, a change in the insulator's conduction edge over the channel's valence edge was 0.68 eV off (root mean square), where 0.5 was allowed and predicting no change gives 0.70. A change of insulator was 0.69 eV off for electrons, against 0.64, and 0.87 for holes, against 0.92. Without silica, both were about twice as far off as predicting no change. Against internal photoemission, the conduction edges of insulators other than silica lay 0.5 eV too low on silicon, on average, and 0.5 eV too high on germanium. Barriers for holes were 0.7 eV too high on average, and Al₂O₃'s and HfO₂'s on silicon 0.9 to 2.3 eV too high. Nine of the alloy channels weren't compared, SiGe among them. The channel's gap, which the barrier for electrons subtracts, is unchecked, as are the density, the permittivity and the bonds.", "properties": {}}, "caveats": ["The potential feels no long-range field, and it sets where the ions near the interface end up, and so the interface's dipole. Melting eight pairs again in r²SCAN moved their mean barriers by up to 0.7 eV, and the standard errors leave that out.", "A stack has a gap if r²SCAN gives it over 0.3 eV at its one k-point. The others are averaged in, and the mean is unsound if they are the majority.", "By our own rule, a cell is partly crystallised if its cations' strongest Bragg peak is over half a perfect crystal's. Glassy ones have 0.15 to 0.4 of it, and some lie between.", "The hybrid's gaps of these glasses can miss those of real films by about 2 eV either way. Silica's is 9.9 eV against a measured 8.9 (Afanas'ev and Stesmans, 2000)."], "this_stack": {"electron_barrier_ev": 0.666, "hole_barrier_ev": 5.634, "r2scan_gap_at_one_k_point_ev": 0.944}, "mean_of_all_stacks": {"electron_barrier_ev": 0.99, "hole_barrier_ev": 5.31, "percent_with_a_gap": 90.0}, "partly_crystallised": false, "strongest_bragg_peak_of_the_cations": 0.161, "mean_atom_of_the_channel_faces": {"bonds_to_insulator_anions": 2.188, "bonds_to_insulator_cations": 0.188, "bonds_along_the_face": 0.0, "share_with_under_four_bonds": 0.062}, "largest_force_left_ev_angstrom": 0.161, "quench_ps": 13.8, "structure_from_learned_potential": {"lattice_angstrom": [[11.347, 0.0, 0.0], [0.0, 11.347, 0.0], [0.0, 0.0, 32.569]], "sites_fractional": [["Al", 0.9851, 0.9895, 0.4352], ["Ga", 0.2854, 0.2737, 0.4418], ["Al", 0.0255, 0.5332, 0.4394], ["Ga", 0.2258, 0.7392, 0.4334], ["Al", 0.5228, 0.0464, 0.4436], ["Ga", 0.7313, 0.2354, 0.428], ["Al", 0.4708, 0.5015, 0.4352], ["Ga", 0.7523, 0.7684, 0.4234], ["As", 0.1277, 0.3771, 0.3984], ["As", 0.3838, 0.1361, 0.3937], ["As", 0.1218, 0.8814, 0.3905], ["As", 0.3669, 0.6307, 0.3895], ["As", 0.6153, 0.3863, 0.3926], ["As", 0.8743, 0.1214, 0.3891], ["As", 0.61, 0.8917, 0.3916], ["As", 0.8785, 0.6227, 0.3914], ["Al", 0.0037, 0.2516, 0.3506], ["Ga", 0.2531, 0.0061, 0.3505], ["Al", 0.0018, 0.7524, 0.348], ["Ga", 0.2463, 0.4974, 0.3492], ["Al", 0.5018, 0.2553, 0.3481], ["Ga", 0.7481, 0.9993, 0.3473], ["Al", 0.4995, 0.7524, 0.3486], ["Ga", 0.7484, 0.4995, 0.3489], ["As", 0.1246, 0.125, 0.3049], ["As", 0.3754, 0.375, 0.3049], ["As", 0.1246, 0.625, 0.3049], ["As", 0.3754, 0.875, 0.3049], ["As", 0.6246, 0.125, 0.3049], ["As", 0.8754, 0.375, 0.3049], ["As", 0.6246, 0.625, 0.3049], ["As", 0.8754, 0.875, 0.3049], ["Al", 0.0, 0.0, 0.2613], ["Ga", 0.25, 0.25, 0.2613], ["Al", 0.0, 0.5, 0.2613], ["Ga", 0.25, 0.75, 0.2613], ["Al", 0.5, 0.0, 0.2613], ["Ga", 0.75, 0.25, 0.2613], ["Al", 0.5, 0.5, 0.2613], ["Ga", 0.75, 0.75, 0.2613], ["As", 0.1246, 0.375, 0.2178], ["As", 0.3754, 0.125, 0.2178], ["As", 0.1246, 0.875, 0.2178], ["As", 0.3754, 0.625, 0.2178], ["As", 0.6246, 0.375, 0.2178], ["As", 0.8754, 0.125, 0.2178], ["As", 0.6246, 0.875, 0.2178], ["As", 0.8754, 0.625, 0.2178], ["Al", 0.0, 0.25, 0.1742], ["Ga", 0.25, 0.0, 0.1742], ["Al", 0.0, 0.75, 0.1742], ["Ga", 0.25, 0.5, 0.1742], ["Al", 0.5, 0.25, 0.1742], ["Ga", 0.75, 0.0, 0.1742], ["Al", 0.5, 0.75, 0.1742], ["Ga", 0.75, 0.5, 0.1742], ["As", 0.1246, 0.125, 0.1307], ["As", 0.3754, 0.375, 0.1307], ["As", 0.1246, 0.625, 0.1307], ["As", 0.3754, 0.875, 0.1307], ["As", 0.6246, 0.125, 0.1307], ["As", 0.8754, 0.375, 0.1307], ["As", 0.6246, 0.625, 0.1307], ["As", 0.8754, 0.875, 0.1307], ["Al", 0.0016, 0.9996, 0.0899], ["Ga", 0.2599, 0.2407, 0.0893], ["Al", 0.9968, 0.4971, 0.0887], ["Ga", 0.2574, 0.7476, 0.0898], ["Al", 0.5052, 0.9995, 0.0854], ["Ga", 0.7426, 0.2591, 0.0837], ["Al", 0.5073, 0.4962, 0.0832], ["Ga", 0.7421, 0.7558, 0.0867], ["As", 0.1199, 0.3578, 0.0478], ["As", 0.402, 0.1494, 0.0449], ["As", 0.137, 0.8775, 0.0499], ["As", 0.3854, 0.6392, 0.041], ["As", 0.6197, 0.3768, 0.0328], ["As", 0.884, 0.1279, 0.0474], ["As", 0.6141, 0.8637, 0.0397], ["As", 0.8793, 0.6309, 0.0488], ["Al", 0.0345, 0.2089, 0.001], ["Ga", 0.2714, 0.0115, 0.0172], ["Al", 0.0142, 0.7512, 0.0082], ["Ga", 0.217, 0.5264, 0.0233], ["Al", 0.5428, 0.2783, 0.9573], ["Ga", 0.7745, 0.9758, 0.0117], ["Al", 0.4015, 0.7599, 0.9739], ["Ga", 0.7681, 0.513, 0.0012], ["O", 0.7866, 0.2307, 0.6506], ["O", 0.9294, 0.7523, 0.6468], ["O", 0.9256, 0.733, 0.5173], ["O", 0.1076, 0.9379, 0.6017], ["Si", 0.7603, 0.0387, 0.7319], ["Si", 0.2157, 0.837, 0.8061], ["O", 0.1559, 0.1156, 0.982], ["O", 0.1477, 0.1449, 0.6624], ["Si", 0.8017, 0.0886, 0.858], ["O", 0.7476, 0.115, 0.5756], ["O", 0.5482, 0.4425, 0.5396], ["O", 0.5083, 0.5734, 0.8635], ["O", 0.7375, 0.631, 0.9562], ["O", 0.6914, 0.2392, 0.9458], ["O", 0.6178, 0.3764, 0.8216], ["Si", 0.3069, 0.4703, 0.5932], ["O", 0.4834, 0.0664, 0.8403], ["O", 0.6627, 0.1247, 0.7101], ["Ta", 0.2798, 0.3565, 0.9058], ["O", 0.0528, 0.9255, 0.6931], ["O", 0.8063, 0.0126, 0.9561], ["O", 0.0457, 0.0627, 0.4756], ["Ta", 0.9778, 0.9124, 0.6363], ["Si", 0.8335, 0.6577, 0.9176], ["O", 0.6997, 0.3956, 0.5991], ["Ta", 0.4142, 0.5516, 0.7269], ["O", 0.7525, 0.63, 0.6095], ["Si", 0.1101, 0.1618, 0.5023], ["O", 0.2313, 0.6945, 0.8075], ["O", 0.7508, 0.1847, 0.825], ["Si", 0.8332, 0.8277, 0.4955], ["O", 0.4356, 0.8333, 0.6139], ["O", 0.8529, 0.8005, 0.9103], ["O", 0.1977, 0.4825, 0.9274], ["O", 0.0558, 0.7944, 0.9552], ["O", 0.9051, 0.8671, 0.9985], ["O", 0.3494, 0.2305, 0.6706], ["O", 0.892, 0.5192, 0.6566], ["O", 0.8022, 0.9386, 0.5243], ["O", 0.8863, 0.5555, 0.7425], ["O", 0.2605, 0.5599, 0.704], ["O", 0.6362, 0.1375, 0.4556], ["Si", 0.6832, 0.811, 0.7057], ["O", 0.8359, 0.3623, 0.789], ["Ta", 0.4086, 0.8455, 0.6691], ["O", 0.6302, 0.9004, 0.5777], ["O", 0.0354, 0.2851, 0.4998], ["O", 0.0991, 0.4936, 0.7581], ["O", 0.7221, 0.7546, 0.4789], ["O", 0.7392, 0.6166, 0.8825], ["O", 0.0975, 0.8702, 0.8322], ["O", 0.839, 0.4253, 0.9618], ["Si", 0.6044, 0.8981, 0.7827], ["O", 0.2666, 0.9546, 0.5394], ["O", 0.2558, 0.7673, 0.6675], ["Si", 0.5654, 0.9701, 0.8653], ["O", 0.5756, 0.4374, 0.9356], ["O", 0.2883, 0.8175, 0.4755], ["O", 0.0421, 0.7192, 0.7329], ["Si", 0.4225, 0.0126, 0.9393], ["O", 0.4493, 0.8221, 0.533], ["O", 0.3875, 0.9187, 0.9774], ["O", 0.4058, 0.3823, 0.6127], ["O", 0.5721, 0.8674, 0.6811], ["O", 0.1367, 0.6802, 0.8789], ["O", 0.4628, 0.4311, 0.6919], ["Ta", 0.6579, 0.5395, 0.5701], ["Si", 0.4423, 0.3287, 0.6565], ["O", 0.8398, 0.323, 0.5381], ["O", 0.4932, 0.9314, 0.9058], ["Si", 0.9094, 0.5954, 0.5261], ["O", 0.3252, 0.9066, 0.8246], ["O", 0.1732, 0.4207, 0.5996], ["O", 0.6891, 0.0245, 0.878], ["Si", 0.3586, 0.9002, 0.5055], ["Si", 0.8289, 0.6497, 0.6505], ["O", 0.0556, 0.0141, 0.9186], ["O", 0.0813, 0.091, 0.8162], ["O", 0.1031, 0.6138, 0.9966], ["Ta", 0.4809, 0.4672, 0.8227], ["O", 0.7144, 0.3545, 0.712], ["O", 0.4477, 0.6955, 0.7041], ["Si", 0.0665, 0.8603, 0.7366], ["Si", 0.2834, 0.1138, 0.6535], ["O", 0.9745, 0.9199, 0.7688], ["O", 0.4823, 0.5801, 0.4817], ["O", 0.5119, 0.6958, 0.9443], ["O", 0.1759, 0.2267, 0.9065], ["O", 0.2398, 0.195, 0.4871], ["O", 0.8007, 0.3715, 0.8732], ["O", 0.5523, 0.6675, 0.5758], ["Si", 0.0099, 0.6074, 0.7607], ["O", 0.64, 0.7889, 0.7531], ["O", 0.9794, 0.3113, 0.7064], ["O", 0.2894, 0.0877, 0.6047], ["Ta", 0.8028, 0.2684, 0.5927], ["Si", 0.4349, 0.4753, 0.5107], ["O", 0.7057, 0.9977, 0.7755], ["O", 0.3079, 0.1162, 0.7893], ["O", 0.9535, 0.4962, 0.4911], ["Si", 0.1711, 0.1534, 0.7847], ["O", 0.2909, 0.0405, 0.9212], ["O", 0.9558, 0.324, 0.6091], ["O", 0.5172, 0.5586, 0.7746], ["Si", 0.1953, 0.0254, 0.5732], ["O", 0.8852, 0.9847, 0.839], ["O", 0.3873, 0.3246, 0.9445], ["Ta", 0.6002, 0.5853, 0.9166], ["O", 0.343, 0.9974, 0.6761], ["Si", 0.68, 0.2396, 0.682], ["O", 0.1231, 0.6347, 0.4547], ["Si", 0.1921, 0.4301, 0.7893], ["Ta", 0.1292, 0.6465, 0.9361], ["Ta", 0.86, 0.395, 0.7339], ["O", 0.1244, 0.1205, 0.7398], ["O", 0.8499, 0.9202, 0.6002], ["O", 0.3944, 0.3903, 0.4691], ["O", 0.7705, 0.5629, 0.5298], ["O", 0.1118, 0.1216, 0.5509], ["Ta", 0.9299, 0.9174, 0.941], ["O", 0.3701, 0.3756, 0.8563], ["O", 0.5911, 0.8656, 0.8311], ["Si", 0.2334, 0.6284, 0.6606], ["O", 0.1639, 0.2934, 0.7918], ["Si", 0.0058, 0.9687, 0.8147], ["O", 0.2756, 0.7099, 0.9491], ["O", 0.0054, 0.6395, 0.8094], ["O", 0.8793, 0.1151, 0.7341], ["O", 0.4381, 0.997, 0.483], ["Si", 0.754, 0.3258, 0.8298], ["O", 0.5666, 0.2633, 0.6544], ["O", 0.4926, 0.1268, 0.9528], ["O", 0.329, 0.49, 0.5445], ["Si", 0.7516, 0.9717, 0.5692], ["O", 0.889, 0.8773, 0.4525], ["O", 0.1966, 0.8745, 0.758], ["O", 0.9766, 0.5588, 0.5685], ["O", 0.9723, 0.2408, 0.9552], ["Si", 0.1642, 0.099, 0.9309], ["O", 0.3172, 0.5873, 0.6223], ["O", 0.3309, 0.4578, 0.7777], ["Si", 0.1297, 0.6263, 0.8347], ["Si", 0.3975, 0.0159, 0.8047], ["O", 0.9604, 0.6004, 0.9237], ["O", 0.1025, 0.5904, 0.6488], ["Ta", 0.0201, 0.4775, 0.6157], ["O", 0.8352, 0.3311, 0.4564], ["O", 0.8754, 0.1577, 0.891], ["Si", 0.9101, 0.3474, 0.4962], ["O", 0.7387, 0.6915, 0.6871], ["O", 0.9349, 0.0668, 0.6527], ["O", 0.1663, 0.487, 0.8346], ["Ta", 0.0134, 0.1444, 0.6971], ["Si", 0.5216, 0.8077, 0.5737], ["O", 0.4786, 0.958, 0.7684], ["Ta", 0.8334, 0.2934, 0.9276], ["O", 0.7811, 0.9175, 0.7053]]}, "structure_after_r2scan": {"lattice_angstrom": [[11.347, 0.0, 0.0], [0.0, 11.347, 0.0], [0.0, 0.0, 32.569]], "sites_fractional": [["Al", 0.9803, 0.983, 0.4349], ["Ga", 0.2815, 0.264, 0.4399], ["Al", 0.0223, 0.5264, 0.4369], ["Ga", 0.2224, 0.7305, 0.4343], ["Al", 0.5206, 0.0337, 0.4434], ["Ga", 0.7254, 0.2239, 0.4272], ["Al", 0.4684, 0.4945, 0.4342], ["Ga", 0.7496, 0.7568, 0.4189], ["As", 0.1263, 0.3704, 0.398], ["As", 0.3827, 0.1284, 0.3938], ["As", 0.1227, 0.8778, 0.392], ["As", 0.3643, 0.6266, 0.3899], ["As", 0.6155, 0.3817, 0.3932], ["As", 0.8719, 0.1157, 0.3889], ["As", 0.6091, 0.8861, 0.391], ["As", 0.8793, 0.617, 0.389], ["Al", 0.0003, 0.2481, 0.3501], ["Ga", 0.2512, 0.0027, 0.35], ["Al", 0.0026, 0.7524, 0.3476], ["Ga", 0.2444, 0.4946, 0.3486], ["Al", 0.4993, 0.2522, 0.3483], ["Ga", 0.7462, 0.9962, 0.3464], ["Al", 0.4962, 0.7487, 0.3481], ["Ga", 0.7456, 0.4955, 0.3477], ["As", 0.1246, 0.125, 0.3049], ["As", 0.3754, 0.375, 0.3049], ["As", 0.1246, 0.625, 0.3049], ["As", 0.3754, 0.875, 0.3049], ["As", 0.6246, 0.125, 0.3049], ["As", 0.8754, 0.375, 0.3049], ["As", 0.6246, 0.625, 0.3049], ["As", 0.8754, 0.875, 0.3049], ["Al", 0.0, 0.0, 0.2613], ["Ga", 0.25, 0.25, 0.2613], ["Al", 0.0, 0.5, 0.2613], ["Ga", 0.25, 0.75, 0.2613], ["Al", 0.5, 0.0, 0.2613], ["Ga", 0.75, 0.25, 0.2613], ["Al", 0.5, 0.5, 0.2613], ["Ga", 0.75, 0.75, 0.2613], ["As", 0.1246, 0.375, 0.2178], ["As", 0.3754, 0.125, 0.2178], ["As", 0.1246, 0.875, 0.2178], ["As", 0.3754, 0.625, 0.2178], ["As", 0.6246, 0.375, 0.2178], ["As", 0.8754, 0.125, 0.2178], ["As", 0.6246, 0.875, 0.2178], ["As", 0.8754, 0.625, 0.2178], ["Al", 0.0, 0.25, 0.1742], ["Ga", 0.25, 0.0, 0.1742], ["Al", 0.0, 0.75, 0.1742], ["Ga", 0.25, 0.5, 0.1742], ["Al", 0.5, 0.25, 0.1742], ["Ga", 0.75, 0.0, 0.1742], ["Al", 0.5, 0.75, 0.1742], ["Ga", 0.75, 0.5, 0.1742], ["As", 0.1246, 0.125, 0.1307], ["As", 0.3754, 0.375, 0.1307], ["As", 0.1246, 0.625, 0.1307], ["As", 0.3754, 0.875, 0.1307], ["As", 0.6246, 0.125, 0.1307], ["As", 0.8754, 0.375, 0.1307], ["As", 0.6246, 0.625, 0.1307], ["As", 0.8754, 0.875, 0.1307], ["Al", 0.0019, 0.999, 0.0893], ["Ga", 0.2605, 0.2397, 0.0893], ["Al", 0.9984, 0.4961, 0.0885], ["Ga", 0.2579, 0.7465, 0.0899], ["Al", 0.5055, 0.9983, 0.0851], ["Ga", 0.7453, 0.2555, 0.0843], ["Al", 0.5084, 0.4945, 0.0832], ["Ga", 0.7432, 0.7545, 0.0866], ["As", 0.1197, 0.3549, 0.0469], ["As", 0.4022, 0.1492, 0.044], ["As", 0.1366, 0.8742, 0.0488], ["As", 0.3861, 0.6382, 0.0406], ["As", 0.6207, 0.3697, 0.0323], ["As", 0.8836, 0.1252, 0.0454], ["As", 0.6132, 0.8603, 0.0389], ["As", 0.8811, 0.6286, 0.0473], ["Al", 0.0334, 0.2089, 0.9995], ["Ga", 0.2713, 0.0095, 0.0178], ["Al", 0.0167, 0.7481, 0.0061], ["Ga", 0.22, 0.5221, 0.0229], ["Al", 0.5471, 0.2736, 0.9556], ["Ga", 0.7738, 0.971, 0.0106], ["Al", 0.4009, 0.7571, 0.9745], ["Ga", 0.7714, 0.5034, 0.0014], ["O", 0.7678, 0.2062, 0.6477], ["O", 0.9095, 0.7459, 0.6497], ["O", 0.9158, 0.7213, 0.5165], ["O", 0.1059, 0.9259, 0.6005], ["Si", 0.7464, 0.0287, 0.7305], ["Si", 0.2056, 0.8276, 0.8033], ["O", 0.1554, 0.1167, 0.981], ["O", 0.1344, 0.1348, 0.6586], ["Si", 0.7993, 0.0822, 0.8561], ["O", 0.7407, 0.0972, 0.5725], ["O", 0.5381, 0.4366, 0.5397], ["O", 0.5203, 0.5751, 0.8652], ["O", 0.7436, 0.6318, 0.9566], ["O", 0.6898, 0.2408, 0.936], ["O", 0.6365, 0.3725, 0.8224], ["Si", 0.2932, 0.4592, 0.5901], ["O", 0.467, 0.0634, 0.8394], ["O", 0.6513, 0.1218, 0.7114], ["Ta", 0.2803, 0.3497, 0.9029], ["O", 0.0398, 0.9163, 0.6915], ["O", 0.8024, 0.0045, 0.9541], ["O", 0.0373, 0.0575, 0.4761], ["Ta", 0.9716, 0.8992, 0.6335], ["Si", 0.8376, 0.6518, 0.9166], ["O", 0.6832, 0.3724, 0.5972], ["Ta", 0.3719, 0.5388, 0.7263], ["O", 0.7644, 0.5905, 0.6119], ["Si", 0.1079, 0.1539, 0.5019], ["O", 0.2212, 0.6852, 0.8029], ["O", 0.7686, 0.1789, 0.8205], ["Si", 0.8238, 0.8123, 0.4922], ["O", 0.425, 0.8209, 0.6164], ["O", 0.8546, 0.7942, 0.9083], ["O", 0.2026, 0.4756, 0.9254], ["O", 0.0561, 0.7884, 0.9526], ["O", 0.9074, 0.8643, 0.9962], ["O", 0.3361, 0.2223, 0.6702], ["O", 0.8894, 0.5101, 0.6691], ["O", 0.7766, 0.9171, 0.5212], ["O", 0.8465, 0.5701, 0.7464], ["O", 0.2333, 0.5467, 0.6924], ["O", 0.6307, 0.1286, 0.4561], ["Si", 0.6645, 0.7986, 0.7062], ["O", 0.8387, 0.3589, 0.7808], ["Ta", 0.3865, 0.8361, 0.6713], ["O", 0.6243, 0.8886, 0.5827], ["O", 0.0351, 0.2791, 0.5017], ["O", 0.0432, 0.4795, 0.7539], ["O", 0.7208, 0.7314, 0.4741], ["O", 0.7428, 0.6048, 0.883], ["O", 0.0885, 0.8573, 0.8304], ["O", 0.8314, 0.4211, 0.9579], ["Si", 0.5916, 0.8927, 0.7824], ["O", 0.2705, 0.9421, 0.54], ["O", 0.2341, 0.7629, 0.6614], ["Si", 0.5546, 0.9707, 0.8641], ["O", 0.5719, 0.438, 0.9381], ["O", 0.2876, 0.7965, 0.4788], ["O", 0.0277, 0.7095, 0.7317], ["Si", 0.4234, 0.0097, 0.9406], ["O", 0.4504, 0.8049, 0.5358], ["O", 0.3868, 0.9156, 0.9778], ["O", 0.3897, 0.3755, 0.6128], ["O", 0.55, 0.8504, 0.6829], ["O", 0.1427, 0.6655, 0.8764], ["O", 0.442, 0.4303, 0.6908], ["Ta", 0.6515, 0.5234, 0.5709], ["Si", 0.4271, 0.3235, 0.6571], ["O", 0.8373, 0.3127, 0.5383], ["O", 0.4906, 0.9302, 0.9056], ["Si", 0.8984, 0.5831, 0.5231], ["O", 0.3138, 0.8992, 0.8218], ["O", 0.1588, 0.4081, 0.5986], ["O", 0.677, 0.0318, 0.8735], ["Si", 0.3613, 0.882, 0.5066], ["Si", 0.82, 0.6353, 0.6549], ["O", 0.0586, 0.009, 0.918], ["O", 0.0662, 0.0755, 0.8132], ["O", 0.1063, 0.6088, 0.9945], ["Ta", 0.4984, 0.4602, 0.8278], ["O", 0.7162, 0.3499, 0.7077], ["O", 0.4031, 0.6953, 0.7104], ["Si", 0.0522, 0.8506, 0.7349], ["Si", 0.2715, 0.1049, 0.6529], ["O", 0.9593, 0.9042, 0.768], ["O", 0.4739, 0.5714, 0.4814], ["O", 0.5141, 0.697, 0.9452], ["O", 0.1751, 0.2213, 0.904], ["O", 0.237, 0.185, 0.4857], ["O", 0.8317, 0.3643, 0.8666], ["O", 0.558, 0.6574, 0.5827], ["Si", 0.9753, 0.6096, 0.7616], ["O", 0.6247, 0.7796, 0.7541], ["O", 0.9692, 0.2984, 0.702], ["O", 0.2871, 0.0761, 0.6046], ["Ta", 0.791, 0.2504, 0.5909], ["Si", 0.4266, 0.4637, 0.5087], ["O", 0.6956, 0.9887, 0.7748], ["O", 0.291, 0.1122, 0.7884], ["O", 0.9425, 0.4858, 0.4883], ["Si", 0.1523, 0.1427, 0.7819], ["O", 0.2935, 0.0404, 0.9216], ["O", 0.9371, 0.316, 0.6119], ["O", 0.4724, 0.5311, 0.777], ["Si", 0.1949, 0.0129, 0.5724], ["O", 0.8746, 0.9686, 0.8393], ["O", 0.3921, 0.3141, 0.9391], ["Ta", 0.6056, 0.5851, 0.9201], ["O", 0.3248, 0.99, 0.6779], ["Si", 0.6707, 0.2335, 0.6816], ["O", 0.1177, 0.6263, 0.4551], ["Si", 0.1491, 0.4169, 0.782], ["Ta", 0.133, 0.6415, 0.9349], ["Ta", 0.861, 0.4092, 0.7259], ["O", 0.1138, 0.109, 0.7362], ["O", 0.8523, 0.9034, 0.5942], ["O", 0.3927, 0.3793, 0.4674], ["O", 0.7599, 0.5517, 0.5298], ["O", 0.1132, 0.1103, 0.5502], ["Ta", 0.9289, 0.9133, 0.9392], ["O", 0.3709, 0.377, 0.8522], ["O", 0.5781, 0.8635, 0.8309], ["Si", 0.2125, 0.626, 0.6518], ["O", 0.1277, 0.2805, 0.7888], ["Si", 0.9929, 0.9528, 0.8137], ["O", 0.2788, 0.7071, 0.947], ["O", 0.9936, 0.6397, 0.8095], ["O", 0.871, 0.0951, 0.7303], ["O", 0.4408, 0.9761, 0.483], ["Si", 0.7742, 0.3207, 0.8242], ["O", 0.553, 0.2622, 0.6567], ["O", 0.4983, 0.1212, 0.9539], ["O", 0.3167, 0.4702, 0.5416], ["Si", 0.7434, 0.9542, 0.5672], ["O", 0.885, 0.8692, 0.4517], ["O", 0.1832, 0.867, 0.7555], ["O", 0.968, 0.5392, 0.5644], ["O", 0.9729, 0.2411, 0.9531], ["Si", 0.1649, 0.0962, 0.9306], ["O", 0.2985, 0.5847, 0.6142], ["O", 0.2726, 0.4409, 0.7603], ["Si", 0.1218, 0.6185, 0.8318], ["Si", 0.3832, 0.0126, 0.8033], ["O", 0.9643, 0.5936, 0.9219], ["O", 0.0803, 0.5988, 0.6375], ["Ta", 0.0085, 0.4659, 0.6127], ["O", 0.8324, 0.3119, 0.4569], ["O", 0.8749, 0.1439, 0.8904], ["Si", 0.9077, 0.3356, 0.4957], ["O", 0.7147, 0.6792, 0.6856], ["O", 0.9253, 0.0519, 0.6484], ["O", 0.1465, 0.4778, 0.8272], ["Ta", 0.0004, 0.1334, 0.6941], ["Si", 0.5163, 0.7951, 0.5781], ["O", 0.4679, 0.9569, 0.7675], ["Ta", 0.8386, 0.2914, 0.9228], ["O", 0.7591, 0.9069, 0.7037]]}, "definitions": "The barrier for holes is the channel's valence edge less the insulator's, and that for electrons is the insulator's conduction edge less the channel's. By our own rule, the glass's valence edge passes over one filled level for every 20 anions, which in oxides usually puts it 0.2 to 0.7 eV under the highest, and with nitrogen can put it further. Its conduction edge passes over up to as many empty levels that are spread over fewer than ten atoms.", "run_times": ["r²SCAN and HSE06 on the channel's crystal in our DFT code (8 atoms): 41 s on 16 vCPUs (AMD EPYC).", "melt, quench and vibrations of the glass with PET-MAD, 6 runs (107 atoms): 2,480 to 3,565 s each on 4 vCPUs (AMD EPYC).", "r²SCAN relaxation of the glass in our DFT code, 6 runs (107 atoms): 156 to 542 s each on 16 vCPUs (Intel Xeon).", "levels of the glass in our DFT code, once with HSE06 and twice with dielectric-dependent PBE0, 6 runs (107 atoms): 221 to 719 s each on 16 vCPUs (AMD EPYC, Intel Xeon).", "melt and quench of the insulator on the channel with PET-MAD, 10 runs (245 atoms): 529 to 1,305 s each on 16 vCPUs (AMD EPYC, Intel Xeon).", "r²SCAN relaxation of the stack in our DFT code, 10 runs (245 atoms): 223 to 1,096 s each on 16 vCPUs (AMD EPYC, Intel Xeon)."]}